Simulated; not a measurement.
{"formula": "Ba2Ca(BO3)2", "space_group": "C2/m", "property": "Seebeck coefficient against doping and temperature", "of": {"carriers": "holes"}, "method": {"name": "Boltzmann equation at a constant relaxation time, on r²SCAN's bands with spin–orbit coupling", "program": "The DFT code and BoltzTraP2 26.3.1"}, "notes": ["BoltzTraP2 interpolated the bands from 207 k-points that symmetry leaves distinct, and misses further points near the edges by about 1 meV.", "Each mass is that of one parabolic band with as many holes and the same conductivity or Seebeck coefficient.", "While one sign of carrier conducts, the coefficient depends on how the relaxation time changes with energy, and not on its length. The second set of values has scattering in proportion to the density of states, which in doped crystals missed measurements by more, nearly always falling short, and sometimes had the wrong sign.", "Doping only moves the Fermi level in the static crystal's bands, which is crude at 10²¹ per cm³. Phonon drag and polarons are left out, and whether the crystal can be so doped or so heated isn't calculated.", "The remaining notes are on the crystal's structure and ground state.", "The gap in r²SCAN is typically 20 to 30% too narrow, by our tests."], "caution": "Some of these results are doubtful; see the notes after them.", "structure": {"cell": {"a": 9.674, "b": 5.446, "c": 6.64, "beta": 119.52}, "sites": [["Ba", "4i", 0.2115, 0, 0.6843], ["Ca", "2a", 0, 0, 0], ["B", "4i", 0.4371, 0, 0.2449], ["O", "4i", 0.2771, 0, 0.1763], ["O", "8j", 0.0176, 0.2805, 0.2733]], "relaxed_in": "r²SCAN", "starting_structure": "a measured one from the Crystallography Open Database"}, "values": {"net_doping_per_cm3": [1e+18, 1e+19, 1e+20, 1e+21], "seebeck_coefficient_microvolt_per_K": {"300 K": [700, 502, 307, 138], "600 K": [789, 591, 393, 201], "900 K": [825, 627, 429, 232]}, "seebeck_coefficient_with_scattering_by_density_of_states_microvolt_per_K": {"300 K": [632, 434, 241, 81], "600 K": [731, 532, 336, 151], "900 K": [782, 584, 386, 194]}, "seebeck_coefficient_by_axis_microvolt_per_K": {"best conducting": {"300 K": [704, 506, 311, 140], "600 K": [790, 592, 394, 201], "900 K": [823, 624, 426, 228]}, "second": {"300 K": [695, 497, 302, 133], "600 K": [788, 590, 392, 202], "900 K": [830, 632, 434, 238]}, "third": {"300 K": [678, 480, 286, 123], "600 K": [782, 583, 386, 200], "900 K": [842, 644, 446, 254]}}, "conductivity_over_relaxation_time_1e18_per_ohm_m_s": {"300 K": [0.0084, 0.084, 0.83, 7.5], "600 K": [0.0068, 0.068, 0.68, 6.4], "900 K": [0.0055, 0.055, 0.55, 5.2]}, "conductivity_over_relaxation_time_by_axis_1e18_per_ohm_m_s": {"best conducting": {"300 K": [0.017, 0.17, 1.7, 16], "600 K": [0.014, 0.14, 1.4, 13], "900 K": [0.011, 0.11, 1.1, 11]}, "second": {"300 K": [0.0074, 0.073, 0.72, 6.4], "600 K": [0.0058, 0.058, 0.57, 5.3], "900 K": [0.0047, 0.047, 0.47, 4.4]}, "third": {"300 K": [0.00094, 0.0094, 0.091, 0.73], "600 K": [0.00067, 0.0066, 0.066, 0.59], "900 K": [0.00055, 0.0055, 0.054, 0.52]}}, "fermi_level_below_the_valence_band_top_eV": {"300 K": [-0.15, -0.09, -0.02, 0.06], "600 K": [-0.35, -0.23, -0.11, 0.02], "900 K": [-0.58, -0.41, -0.23, -0.04]}, "conductivity_mass_in_electron_masses": {"300 K": [3.4, 3.4, 3.4, 3.7], "600 K": [4.1, 4.1, 4.2, 4.4], "900 K": [5.1, 5.1, 5.1, 5.4]}, "seebeck_mass_in_electron_masses": {"300 K": [5.0, 5.0, 5.0, 5.4], "600 K": [4.9, 4.9, 4.9, 4.9], "900 K": [4.4, 4.4, 4.3, 4.2]}, "highest_power_factor_over_relaxation_time_1e10_W_per_m_K2_s": {"300 K": 14, "600 K": 26, "900 K": 28}, "doping_at_that_power_factor_per_cm3": {"300 K": 1e+21, "600 K": 1e+21, "900 K": 1e+21}, "seebeck_coefficient_at_that_power_factor_microvolt_per_K": {"300 K": 138, "600 K": 201, "900 K": 232}, "gap_of_these_bands_eV": 4.82}, "ground_state": {"method": "r²SCAN", "program": "dft", "energy_above_hull_meV_per_atom": 0, "magnetic_order": "none"}, "notes_on_the_results": {"notes": ["The bands have a gap of 4.82 eV, against a gap of 4.82 eV without spin–orbit coupling.", "Within 0.3 eV of their top, the valence bands have maxima at Γ (one valley) and at the zone-boundary point k = (0, 0, 0.5) (one valley, 0.07 eV lower). Here k is in the reciprocal axes of the conventional cell. Valleys with a barrier of under 15 meV between them count as one.", "The values without an axis are for grains of all orientations side by side. In so low a symmetry the axes are the conductivity's principal ones, which are found anew at each doping and temperature. It can conduct under 5% as well along the third as it does at best, so the coefficient there is of little use.", "The highest power factor is sought among the dopings of 10¹⁷ to 10²¹ per cm³ that give the coefficient the carriers' own sign, and leave the Fermi level within 0.5 eV of the gap. At 300, 600 and 900 K it is still rising at one of those limits."], "on_the_method": {"known_error": "In our only tests with gaps over 1 eV in r²SCAN, on three oxides and TiCoSb, whose gaps reach 2.2 eV, it fell short of all 14 measured coefficients, typically by a third."}}, "run_times": {"this_property": ["r²SCAN+SOC single point with band energies, 3 runs (11 atoms, 60 k-points): from 6 s (bands at 12 k-points) to 21 s (bands at 138 k-points) on 16 vCPUs (AMD EPYC), summing to 41 s.", "BoltzTraP2, band interpolation and Boltzmann transport (11 atoms, 10 bands, 207 irreducible k-points): 7 s on 4 vCPUs (AMD EPYC).", "BoltzTraP2, band interpolation and search for valleys (11 atoms, 10 bands, 207 irreducible k-points): 3 s on 4 vCPUs (AMD EPYC).", "Together these used 12 vCPU-minutes."]}}